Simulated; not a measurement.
{"formula": "Sr2AgGaF8", "space_group": "C2/m", "property": "large polarons", "method": {"name": "r²SCAN, by Fröhlich's model and Feynman's solution of it, from the band masses, the Born charges and the vibrations at Γ", "program": "dft", "known_error": "In our tests on six simple semiconductors and halides, the electrons' coupling lay within 20% of the value that follows from measurements in five (listed by Devreese, arXiv:cond-mat/0004497) and was half of it in CuCl (whose measured phonon we took from memory), and holes, edges of d or f bands and compounds of Pb, Bi or Po weren't tested."}, "notes": ["Masses are in electron masses, at the polar phonons' energy from each band edge, and α is the Fröhlich coupling. The model leaves out short-range forces, which can trap a carrier whatever its α.", "Here k is in the reciprocal vectors of the cell that is given.", "The remaining notes are on the crystal's structure and ground state.", "r²SCAN puts Cu's and Ag's filled d levels too high, so such a compound's gap is typically 1 to 2 eV too narrow, and can close."], "caution": "Some of these results are doubtful; see the notes after them.", "structure": {"cell": {"a": 6.766, "b": 7.096, "c": 7.748, "beta": 94.69}, "sites": [["Ag", "2a", 0, 0, 0], ["Sr", "4i", 0.4431, 0, 0.7393], ["Ga", "2c", 0, 0, 0.5], ["F", "4i", 0.2694, 0, 0.4502], ["F", "4i", 0.3109, 0, 0.0188], ["F", "8j", 0.067, 0.1801, 0.6774]], "relaxed_in": "r²SCAN", "starting_structure": "a calculated one from the Alexandria database"}, "values": {"electron_frohlich_coupling": 5.19, "electron_polaron_binding_meV": 203, "electron_polaron_mass_m_e": 2.8, "hole_frohlich_coupling": 14.8, "hole_polaron_binding_meV": null, "hole_polaron_mass_m_e": null, "mean_longitudinal_polar_phonon_meV": 36}, "ground_state": {"method": "r²SCAN", "program": "dft", "energy_above_hull_meV_per_atom": 59, "magnetic_order": "none"}, "notes_on_the_results": {"notes": ["ε∞ is 2.27 and ε₀ is 7.89, and 1/ε∞ − 1/ε₀, as a mean over directions, is 0.314. The longitudinal polar modes that screen most lie between 18 and 67 meV. One mean stands for them only roughly.", "Electrons, at Γ: the conductivity mass is 0.66, and α uses ⟨√m⟩² = 0.66. Summed over the polar modes, α is 5.19, and with a mean phonon of 36 meV the length √(ħ/2mω) is 12.6 Å. The polaron is bound by 203 meV, and its mass is 2.8.", "Holes, at the zone-boundary point k = (0.5, 0.5, −0.5): the conductivity mass is 4.5, and α uses ⟨√m⟩² = 5.3. Summed over the polar modes, α is 14.83, and with a mean phonon of 36 meV the length √(ħ/2mω) is 4.5 Å. The polaron is bound by 938 meV, and its mass is 5300. With the band's anisotropy, the coupling adds to the polaron's mass, to first order, as α = 19.58 would in a round band. By direction and band, the masses run from about 1.8 to 29 or more, so one mass stands for them only roughly. The polaron's binding and mass count as no value, since so strongly coupled a carrier may well trap itself and hop, which a large polaron's model doesn't describe.", "Each band within 0.12 eV of an edge is calculated out to 0.4 Å⁻¹ from it, and interpolated smoothly between the calculated directions. The conductivity mass is from the carriers' mean squared speed in those bands, by Boltzmann's weights. Their kT is set to two fifths of the phonons' energy, so that a parabolic band's current would be carried at that energy.", "For the coupling and the range of masses, a band is taken as a parabola in each direction, which understates α and the polaron's mass where it flattens further out. Where it doesn't reach the phonons' energy, the parabola is fitted where it comes nearest to that, and is rough. In the coupling, a split-off band counts by its Boltzmann factor at 300 K, or is left out if it's over 0.04 eV away and flat in some direction. A polaron's mass is the conductivity mass times the factor that Feynman's whole solution gives for the ellipsoid that best fits its band.", "The lowest vibration at Γ, at 8 cm⁻¹, is too near zero to tell whether the crystal would distort."]}, "run_times": {"this_property": ["r²SCAN DFPT Γ-point phonons, permittivity and Born charges with their ground state (12 atoms, 75 k-points, further k-points of its own for the field's response): 40 s on 16 vCPUs (Intel Xeon).", "r²SCAN single point with band energies, 2 runs (12 atoms, 75 k-points): 12 s (bands at 105 k-points) and 13 s (bands at 189 k-points) on 16 vCPUs (Intel Xeon).", "Together these used 17 vCPU-minutes."]}}